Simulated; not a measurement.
{"formula": "Cu2Co3MnO8", "space_group": "P2_13", "property": "relaxed structure and formation energy", "method": {"name": "r²SCAN+U (U = 3 eV on Cu, 2.3 eV on Co and 1.7 eV on Mn)", "program": "dft", "known_error": "On oxides, oxysalts and halides of mono- and divalent Cu in our tests, each left out of the fit of its elements' energies, it missed measured formation enthalpies by 0.02 eV per atom on average. Its competing phases and elements may have used any of our builds. Put on one zero, their energies agreed within 0.13 meV per atom in nine of ten, but about one magnetic run in fifty ended in another state."}, "notes": ["A learned potential took the relaxation's first steps, and DFT finished it. No distortion of lower symmetry was looked for, except any that an order of spins or orbitals brings, so the crystal may be unstable against one.", "The hull is built from a list of measured and predicted phases of these elements, in the same method. Most of those were relaxed by a learned potential and then loosely by DFT, which in a few left the potential's cell as it was.", "The energies of the metals with a U, and of O₂, F₂ and Cl₂, each have a shift that is fitted to measured formation enthalpies.", "A label such as Cu1 counts that element's sites, in the structure's order.", "The formation energy is relative to Cu's fitted energy, Co's fitted energy, Mn's fitted energy and O₂'s fitted energy.", "Our list of phases has no other structure of this formula, so none was compared.", "In our tests on ten oxides and oxychlorides of divalent Cu, the gap in r²SCAN with a U missed measured ones by 0.4 eV on average, and was from 1.0 too narrow to 0.4 too wide.", "r²SCAN+U can choose the wrong magnetic order, or give one to a crystal that really has none.", "Where Cu is beyond divalent, the gap and the moments can be false: r²SCAN with a U gave both to LaCuO₃, whose films are paramagnetic metals (Wang et al., arXiv:2504.07369, 2025).", "With a U, an order of the d orbitals can distort a crystal far more than it really does."], "caution": "Some of these results are doubtful; see the notes after them.", "values": {"formation_energy_eV_per_atom": -1.241, "energy_above_hull_meV_per_atom": 39, "band_gap_eV": 0.4, "gap_is_direct": true, "least_direct_gap_eV": 0.4, "density_g_per_cm3": 6.05, "volume_Å3_per_atom": 9.55, "magnetic_order": "ferrimagnetic", "kind_of_order_is_decided_in_this_method": true, "net_moment_μB_per_formula_unit": 2.0, "dimensions_of_bonding": 3, "is_polar": false, "nearest_neighbours_Å": {"Cu–O": 1.87, "Co–O": 1.89, "Mn–O": 1.91}, "neighbours": {"Cu1 and Cu2": "4 O at 1.87 to 1.98 Å [CuO₄ tetrahedron]", "Co": "6 O at 1.89 to 1.94 Å [CoO₆ octahedron, angles 82 to 99°]", "Mn": "6 O (3 at 1.91 and 3 at 1.93 Å) [MnO₆ octahedron, angles 83 to 97°]", "O1": "3 Co at 1.89 Å and 1 Cu at 1.96 Å", "O2": "1 Cu at 1.87 Å and 3 Co at 1.92 Å", "O3 and O4": "1 Mn at 1.91 to 1.93 Å, 2 Co at 1.91 to 1.94 Å and 1 Cu at 1.97 to 1.98 Å"}, "shortest_distances_of_other_pairs_Å": {"Co–Co": 2.84, "Co–Mn": 2.86, "Cu–Co": 3.29, "Cu–Mn": 3.39, "Cu–Cu": 3.48}, "lowest_mixture_of_other_formulas": [{"formula": "Co3O4", "space_group": "Fd-3m", "share_of_atoms": 0.5, "formation_energy_eV_per_atom": -1.309, "structure_is_from": "the Materials Project"}, {"formula": "CuO", "space_group": "C2/c", "share_of_atoms": 0.286, "formation_energy_eV_per_atom": -0.813, "structure_is_from": "the Materials Project"}, {"formula": "MnO2", "space_group": "P4_2/mnm", "share_of_atoms": 0.214, "formation_energy_eV_per_atom": -1.836, "structure_is_from": "the Materials Project"}], "energy_above_that_mixture_meV_per_atom": 39}, "structure": {"cell": {"a": 8.116}, "sites": [["Cu", "4a", 0.2528, 0.2528, 0.2528], ["Cu", "4a", 0.995, 0.995, 0.995], ["Co", "12b", 0.1212, 0.3758, 0.8742], ["Mn", "4a", 0.6258, 0.6258, 0.6258], ["O", "4a", 0.3921, 0.3921, 0.3921], ["O", "4a", 0.8617, 0.8617, 0.8617], ["O", "12b", 0.1086, 0.3868, 0.1098], ["O", "12b", 0.1373, 0.1382, 0.8572]], "relaxed_in": "r²SCAN+U (U = 3 eV on Cu, 2.3 eV on Co and 1.7 eV on Mn)", "before_relaxation": {"source": "a guess, made by putting other elements into another crystal's structure, and relaxing or resizing it with learned potentials", "space_group": "P4_332", "cell": {"a": 8.079}, "sites": [["Cu", "8c", 0.4955, 0.4955, 0.4955], ["Co", "12d", 0.125, 0.6267, 0.6233], ["Mn", "4a", 0.125, 0.125, 0.125], ["O", "8c", 0.3576, 0.3576, 0.3576], ["O", "24e", 0.1106, 0.114, 0.8891]]}}, "notes_on_the_results": {"notes": ["The crystal's structure is within 0.1 Å of space group P4_332.", "The crystal's relaxation began in space group P4_332 with 56 atoms in the primitive cell, and didn't keep that symmetry.", "Through its 4 O, each Cu shares corners with 9 Co and 3 Mn. Through its 6 O, Co shares edges with 4 Co and 2 Mn, and corners with 6 Cu. Through its 6 O, Mn shares edges with 6 Co, and corners with 6 Cu.", "The relaxed crystal is itself among the listed phases, one built by analogy with a form of Li₂Co₃MnO₈.", "Occupations of the d shells' natural orbitals, out of 1 for each spin, with U = 2.3 eV on Co and 3 eV on Cu and 1.7 eV on Mn: Cu2, majority 1.00 × 2, 0.99 × 3 and minority 0.99 × 4, 0.40; Cu1, majority 0.99 × 2, 0.98 × 3 and minority 0.98 × 2, 0.94, 0.92 × 2; Co, majority 0.99 × 2, 0.98, 0.35, 0.34 and minority 0.99 × 3, 0.33, 0.32; Mn, majority 0.99 × 3, 0.54 × 2 and minority 0.31 × 2, 0.11, 0.10 × 2.", "The electrons with a U may settle in several states, and this is the lowest that a search found in this cell. The orbitals with a U have less symmetry than the starting structure, and the atoms were free to follow.", "The band gap is direct, at a point near k = (0.27, 0.24, 0.02). Both edges of the gap belong to the majority spin. The conduction bands are as low at a point near k = (0.23, 0.23, 0.23), to within 0.01 eV. Here k is in the reciprocal axes of the conventional cell."]}, "run_times": {"relaxation_and_ground_state": ["The learned potential PET-OMat, first guess at the structure, which DFT may not use (56 atoms): 12 s on 4 vCPUs (AMD EPYC).", "r²SCAN+U single point, 4 runs (56 atoms, 3×3×3 k-mesh, spin-polarised): 2.2 to 33 min each on 16 vCPUs (Intel Xeon), summing to 69 min.", "r²SCAN+U single point (56 atoms, 32 k-points, light settings): 2.0 min on 4 vCPUs (Intel Xeon).", "r²SCAN+U search for the lowest filling of the orbitals, 3 runs (spin-polarised, light settings): from 14 min (56 atoms, 4 k-points) to 85 min (112 atoms, 2 k-points) on 16 vCPUs (Intel Xeon), summing to 2.0 h.", "r²SCAN+U search for the lowest filling of the orbitals, 2 runs (56 atoms, 4 k-points, spin-polarised, light settings): 2.9 to 19 min each on 4 vCPUs (Intel Xeon).", "r²SCAN+U single point, 38 runs (spin-polarised): from 28 s (56 atoms, 3×3×3 k-mesh, light settings) to 17 min (112 atoms, 54 k-points) on 16 vCPUs, summing to 1.7 h.", "r²SCAN+U single point, unfinished, 2 runs (56 atoms, 3×3×3 k-mesh, spin-polarised): 5.0 h each on 16 vCPUs (Intel Xeon).", "r²SCAN+U relaxation, 4 runs (spin-polarised): from 33 s (56 atoms, 32 k-points, 2 steps) to 80 min (112 atoms, 48 k-points, 12 steps) on 16 vCPUs (Intel Xeon), summing to 94 min.", "r²SCAN+U relaxation (112 atoms, 90 k-points, spin-polarised, 2 steps): 19 min on 32 vCPUs (Intel Xeon).", "r²SCAN+U single point with band energies, 2 runs (56 atoms, 108 k-points, spin-polarised): 2.1 min (bands at 23 k-points) and 4.0 min (bands at 34 k-points) on 16 vCPUs (Intel Xeon).", "Together these used 275 vCPU-hours."]}}